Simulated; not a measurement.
{"formula": "Zr5Ir6In", "space_group": "Immm", "property": "Mössbauer parameters", "of": {"nucleus": "193Ir"}, "method": {"name": "r²SCAN", "program": "dft", "known_error": "These runs use's own PAW data, which differ from the ground state's."}, "notes": ["Spin–orbit coupling is left out, which can move the gradients at and beside Ir and In. In our tests it moved some heavy elements' by next to nothing, and Bi's in Bi₂Se₃ by over half.", "Where the asymmetry is near 1, the signs and Vzz's axis say little."], "caution": "Some of these results are doubtful; see the notes after them.", "structure": {"cell": {"a": 4.376, "b": 7.321, "c": 13.118}, "sites": [["Zr", "2a", 0, 0, 0], ["Zr", "4i", 0, 0, 0.3329], ["Zr", "4j", 0.5, 0, 0.1601], ["Ir", "4h", 0, 0.2435, 0.5], ["Ir", "8l", 0, 0.255, 0.169], ["In", "2d", 0.5, 0, 0.5]], "relaxed_in": "r²SCAN", "starting_structure": "a calculated one from the Alexandria database"}, "values": {"sites": {"Ir1": {"isomer_shift_mm_per_s": 0.8, "quadrupole_splitting_mm_per_s": 0.34, "Vzz_1e21_V_per_m2": 2.0, "asymmetry": 0.85, "Vzz_axis": "along a"}, "Ir2": {"isomer_shift_mm_per_s": 0.91, "quadrupole_splitting_mm_per_s": 0.5, "Vzz_1e21_V_per_m2": 2.82, "asymmetry": 0.94, "Vzz_axis": "at 51° to its shortest bond (to Zr)"}}, "mean_isomer_shift_mm_per_s": 0.87}, "ground_state": {"method": "r²SCAN", "program": "dft", "energy_above_hull_meV_per_atom": 73, "magnetic_order": "none"}, "notes_on_the_results": {"notes": ["The parameters are for atoms at rest. Velocities are for the γ ray of 73 keV. The splitting has the sign of eQVzz, for the ground level's tabulated quadrupole moment Q of +751 mb (Stone, IAEA, INDC(NDS)-0833, 2021). A site's number counts its element's sites in the structure's order.", "At Ir1, a coarser mesh of k-points changes the quadrupole splitting by 0.02 mm/s.", "By Löwdin's projections in the DFT code, Ir1's d orbitals hold 8.04 electrons, and dxy + dx²−y² − (dxz + dyz)/2 − dz² is +0.03, with z along the axis of Vzz; Ir2's d orbitals hold 8.01 electrons, and dxy + dx²−y² − (dxz + dyz)/2 − dz² is −0.09, with z along the axis of Vzz. These counts move charge from anions to cations, so they compare only between sites with like neighbours, and to about 0.03 electron. A positive imbalance makes Vzz more positive, but uneven p orbitals, which aren't counted, often outweigh it.", "The isomer shift is against Ir metal, from the density at the nucleus by a straight line that is fitted to the measured shifts of 7 sites. So few sites make the known error itself unsure, and five of them are complex ions, which we calculated in salts of our own choice."]}, "run_times": {"this_property": ["r²SCAN single point with electric field gradients (12 atoms, 960 k-points): 2.4 min on 4 vCPUs (Intel Xeon).", "r²SCAN single point with electric field gradients on a coarser k-mesh as a check (12 atoms, 480 k-points): 67 s on 4 vCPUs (Intel Xeon).", "r²SCAN single point (12 atoms, 480 k-points): 21 s on 16 vCPUs (Intel Xeon).", "Together these used 20 vCPU-minutes."]}}